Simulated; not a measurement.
{"formula": "Cs5Br4F", "space_group": "I4", "property": "effective masses", "method": {"name": "r²SCAN+rVV10 without spin–orbit coupling or phonons, as the bare bands' conductivity masses, averaged over each edge's carriers at 300 K", "program": "The DFT code and BoltzTraP2 26.3.1", "known_error": "We have no test on bands as narrow as its holes', whose masses depend strongly on the functional, and whose real carriers often hop as small polarons, while in our tests the electrons' masses of 12 semiconductors were 8% off HSE06's."}, "notes": ["A carrier's mass is the harmonic mean over directions.", "The distance to the next band is the least at one k-point, among the states within 0.1 eV of the edge.", "Spin–orbit coupling splits a degenerate valence top, and can make the holes' density-of-states mass lighter.", "Coordinates of k are in the reciprocal axes of the conventional cell.", "The remaining notes are on the crystal's structure and ground state.", "The gap of a halide in r²SCAN+rVV10 is typically 25 to 35% too narrow, by our tests."], "caution": "Some of these results are doubtful; see the notes after them.", "values": {"electron_mass_mₑ": 0.4, "electron_masses_by_direction_mₑ": {"in the ab plane": 0.41, "along c": 0.38}, "electron_density_of_states_mass_mₑ": 0.39, "effective_density_of_conduction_states_at_300_K_per_cm3": 6.2e+18, "conduction_bottom_at": "Γ", "distance_to_the_next_conduction_band_eV": 1.01, "hole_mass_mₑ": 3.9, "hole_masses_by_direction_mₑ": {"in the ab plane": 3.2, "along c": 6.4}, "hole_density_of_states_mass_mₑ": 11, "effective_density_of_valence_states_at_300_K_per_cm3": 9.2e+20, "valence_top_at": "Γ", "distance_to_the_next_valence_band_eV": 0.0}, "structure": {"cell": {"a": 10.933, "c": 7.131}, "sites": [["Cs", "2a", 0, 0, 0], ["Cs", "8c", 0.0901, 0.2648, 0.4429], ["Br", "8c", 0.0859, 0.3042, 0.9402], ["F", "2a", 0, 0, 0.4032]], "relaxed_in": "r²SCAN+rVV10", "starting_structure": "a calculated one from the Alexandria database"}, "ground_state": {"method": "r²SCAN+rVV10", "program": "dft", "energy_above_hull_meV_per_atom": 69, "magnetic_order": "none"}, "notes_on_the_results": {"notes": ["Two bands meet at the valence top, to within 5 meV.", "With spin–orbit coupling the valence top is at a point near k = (0, 0, 0.17), so the holes' masses may differ from these."]}, "run_times": {"this_property": ["r²SCAN+rVV10 single point with band energies, 2 runs (10 atoms, 32 k-points): 27 s (bands at 21 k-points) and 28 s (bands at 28 k-points) on 4 vCPUs (Intel Xeon).", "r²SCAN+rVV10 single point with band energies, 4 runs (10 atoms, 32 k-points): from 20 s (bands at 258 k-points) to 39 s (bands at 320 k-points) on 16 vCPUs (Intel Xeon), summing to 1.9 min.", "BoltzTraP2, band interpolation and Boltzmann transport (10 atoms, 12 bands, 459 irreducible k-points): 19 s on 4 vCPUs (AMD EPYC).", "Together these used 35 vCPU-minutes."]}}